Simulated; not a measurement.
{"formula": "K2GaNpO6", "space_group": "Fm-3m", "property": "relaxed structure and formation energy", "method": {"name": "r²SCAN", "program": "dft", "known_error": "On compounds of Pa to Cm in our tests, with or without rVV10, it missed over 50 measured formation enthalpies by 0.07 to 0.08 eV per atom and 147 volumes by 2.2% on average."}, "notes": ["A learned potential took the relaxation's first steps, and DFT finished it. No distortion of lower symmetry was looked for, except any that an order of spins or orbitals brings, so the crystal may be unstable against one.", "The values with spin–orbit coupling rest on a further run, with no atom moved. All the others leave it out. With Pa to Cm we haven't tested the coupling's effect on the formation energy against measurement, and it can differ much between functionals and between programs.", "The hull is built from a list of measured and predicted phases of these elements, in the same method. Most of those were relaxed by a learned potential and then loosely by DFT, which in a few left the potential's cell as it was.", "In our tests the cohesive energies of Th to Cm missed by up to 1 eV per atom.", "The formation energy is relative to bcc K, α-Ga, α-Np and O₂ molecules.", "Our list of phases has no other structure of this formula, so none was compared.", "Neptunium has no stable isotope, so this crystal is radioactive.", "Where empty 5f levels set the gap, that in r²SCAN can be far narrower than a hybrid functional's, and we haven't tested it against measurement.", "With spin–orbit coupling a gap in r²SCAN is usually too narrow, so it needn't be nearer the real one than the gap without."], "structure": {"cell": {"a": 8.052}, "sites": [["K", "8c", 0.25, 0.25, 0.25], ["Ga", "4a", 0, 0, 0], ["Np", "4b", 0.5, 0.5, 0.5], ["O", "24e", 0.2491, 0, 0]], "relaxed_in": "r²SCAN", "before_relaxation": {"source": "a calculated one from the Alexandria database", "space_group": "Fm-3m", "cell": {"a": 8.16}, "sites": [["K", "8c", 0.25, 0.25, 0.25], ["Ga", "4a", 0, 0, 0], ["Np", "4b", 0.5, 0.5, 0.5], ["O", "24e", 0.2502, 0, 0]]}}, "values": {"formation_energy_eV_per_atom": -2.348, "energy_above_hull_meV_per_atom": 81, "cohesive_energy_eV_per_atom": 4.94, "band_gap_eV": 1.13, "gap_is_direct": false, "least_direct_gap_eV": 1.14, "density_g_per_cm3": 6.12, "volume_Å3_per_atom": 13.05, "magnetic_order": "none", "formation_energy_with_spin_orbit_eV_per_atom": -2.387, "band_gap_with_spin_orbit_eV": 0.81, "least_direct_gap_with_spin_orbit_eV": 0.81, "dimensions_of_bonding": 3, "is_polar": false, "nearest_neighbours_Å": {"Ga–O": 2.01, "Np–O": 2.02, "K–O": 2.85}, "neighbours": {"K": "12 O at 2.85 Å [KO₁₂ cuboctahedron]", "Ga": "6 O at 2.01 Å [GaO₆ octahedron]", "Np": "6 O at 2.02 Å [NpO₆ octahedron]", "O": "1 Ga at 2.01 Å, 1 Np at 2.02 Å and 4 K at 2.85 Å"}, "shortest_distances_of_other_pairs_Å": {"K–Ga": 3.49, "K–Np": 3.49}, "lowest_mixture_of_other_formulas": [{"formula": "K2NpO4", "space_group": "I4/mmm", "share_of_atoms": 0.636, "formation_energy_eV_per_atom": -2.722, "structure_is_from": "the Materials Project"}, {"formula": "KGa11O17", "space_group": "P6_3/mmc", "share_of_atoms": 0.264, "formation_energy_eV_per_atom": -2.089, "structure_is_by_analogy": true}, {"formula": "O2", "space_group": "C2/m", "share_of_atoms": 0.05, "formation_energy_eV_per_atom": -0.028, "structure_is_from": "the Materials Project"}, {"formula": "K2Np2O7", "space_group": "Imma", "share_of_atoms": 0.05, "formation_energy_eV_per_atom": -2.895, "structure_is_from": "Alexandria"}], "energy_above_that_mixture_meV_per_atom": 81}, "notes_on_the_results": {"notes": ["Through its 6 O, Ga shares corners with 6 Np. Through its 6 O, Np shares corners with 6 Ga. That count leaves out K.", "No moments survive from a start with parallel spins.", "The band gap is indirect, from a point near k = (0.66, 0.66, 0) to Γ. The least direct gap lies at Γ. Here k is in the reciprocal axes of the conventional cell."]}, "run_times": {"relaxation_and_ground_state": ["The learned potential PET-OMat, first guess at the structure, which DFT may not use (10 atoms): 10 s on 4 vCPUs (Intel Xeon).", "r²SCAN single point, 4 runs (10 atoms): from 3 s (4×4×4 k-mesh) to 31 s (4×4×4 k-mesh, spin-polarised) on 4 vCPUs (Intel Xeon), summing to 58 s.", "r²SCAN relaxation (10 atoms, 4×4×4 k-mesh, 5 steps): 16 s on 4 vCPUs (Intel Xeon).", "r²SCAN single point with band energies, 2 runs (10 atoms, 4×4×4 k-mesh): 5 s (bands at 12 k-points) and 7 s (bands at 33 k-points) on 4 vCPUs (Intel Xeon).", "r²SCAN+SOC single point with band energies (10 atoms, 4×4×4 k-mesh, bands at 8 k-points): 21 s on 4 vCPUs (Intel Xeon).", "r²SCAN+SOC single point with band energies (10 atoms, 4×4×4 k-mesh, with a search for the band edges over many further k-points): 39 s on 16 vCPUs (Intel Xeon).", "Together these used 18 vCPU-minutes."]}}